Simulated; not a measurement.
{"material": "Sn(100) on ZnTiO₃(0001) (ilmenite structure)", "family": "metal films on oxides and halides", "design": {"metal": "Sn(100)", "substrate": "ZnTiO3(0001)"}, "interface": "Sn(100) on ZnTiO₃(0001) (ilmenite structure)", "metal_structure": "β-tin", "model": "A clean film on a clean face, at 0 K. It is strained to a common cell with at least six of its atoms to a layer, and never to a smaller one or a multiple of that, even where the two lattices match, so it usually meets the face at many different sites. The work of adhesion is the work to part them, or twice the metal's surface energy if that is less. The contact angle follows from it by the Young–Dupré equation.", "method": "r²SCAN+rVV10 with PAW at 450 eV, in the DFT code. The learned potential PET-MAD searched for the face's reconstruction and the film's placing, and DFT relaxed the lowest that it found, with the ceramic's lower half held and the film's outer layers rigid. There is no dipole correction. Each material's crystal and surface energy, and an insulator's band edges, were calculated once beforehand, and aren't among this design's timed runs.", "check_against_measurements": {"summary": "The work of adhesion was compared with published wetting, mostly read at second hand (Harding 1970, Ogino 1973, Li 1992, Gladkikh 2015, and others). Nearly all is of liquid drops, whose works were divided by 0.78, the median ratio of the liquids' measured tensions to the calculated surface energies. On 46 pairs, changes were 0.73 J/m² off, against 0.84 for predicting none, but changes of substrate alone were no better than predicting none, and Fe, Co and Ni on silica came out about 1 J/m² too low. So the least change is supported only for a change of metal. A single contact angle, fitted to all pairs, does better, at 0.60. Pairs that reacted in the laboratory were left out, though some are allowed here, such as Ti on MgO. The angle was not scored, and the height and the barrier are unchecked. Three pairs that were found later, on Y₂O₃ and BaTiO₃, were missed by 0.4 to 0.6 J/m², and leave those figures nearly as they are. Only 16 of the listed crystals were compared, so the rest are unchecked, as are films of Sb, Bi and compounds.", "properties": {"work of adhesion": {"bar": "missed, with an error in a change of 0.73 J/m² where at most 0.45 was allowed, and 73% of signs right where 80% were needed", "least_change_taken_as_resolved": "0.8 J/m²"}}, "failed": {"a work of adhesion's change between two substrates": "an error in a change of 0.68 J/m², against a bar of 0.45 and 0.60 for predicting no change"}}, "warnings": ["There is no Hubbard U, and no spin unless the metal is a magnet, so electrons that pass to the oxide's cations are poorly described."], "work_of_adhesion_J_per_m2": 0.67, "work_to_part_J_per_m2": 0.67, "work_to_part_before_sides_relax_J_per_m2": 1.2, "work_to_part_by_PET_MAD_J_per_m2": 0.28, "given_back_as_sides_relax_J_per_m2": {"film": 0.18, "ceramic": 0.36}, "contact_angle_degrees": 83, "metal_surface_energy_J_per_m2": 0.59, "ceramic_surface_energy_mean_of_both_faces_J_per_m2": 0.95, "first_layer_above_highest_ceramic_atom_angstrom": 2.22, "first_layer_to_nearest_ceramic_atom": {"Sn–Zn": {"least_angstrom": 2.68, "mean_angstrom": 3.01, "film_atoms": 12, "film_atoms_near_the_least": 6, "near_means_within_angstrom": 0.35}, "Sn–O": {"least_angstrom": 2.25, "mean_angstrom": 3.11, "film_atoms": 12, "film_atoms_near_the_least": 3, "near_means_within_angstrom": 0.35}, "Sn–Ti": {"least_angstrom": 3.61, "mean_angstrom": 4.21, "film_atoms": 12, "film_atoms_near_the_least": 3, "near_means_within_angstrom": 0.35}}, "in_the_top_angstrom_of_a_cell_of_the_bare_face": "1 Zn and 3 O", "area_angstrom2": 110.9, "film_principal_strains": [0.041, -0.0413], "angle_as_laid_between_film_shortest_in_plane_bond_and_face_shortest_repeat_degrees": 0.0, "k_mesh": [3, 2, 1], "electron_barrier_with_HSE06_edges_eV": 1.7, "ceramic_HSE06_gap_on_its_mesh_eV": 4.86, "barrier_range_over_the_middle_atoms_eV": 0.25, "barrier_definition": "The bulk's HSE06 conduction edge, lined up on the electrostatic potential at the slab's middle atoms, less the slab's r²SCAN+rVV10 Fermi level. The range is the span of those atoms' line-ups. That span is between single sites of a thin, relaxed slab, and isn't the mean's error. In 173 test designs the innermost atoms alone moved the mean by at most about 0.25 eV.", "bulk_HSE06_and_r2SCAN_edges_seconds_on_16_CPUs": 42, "crystals": ["ZnTiO₃ is indexed in R-3, with a = 5.060 Å, c = 13.821 Å, as DFT relaxed it. It started from the Materials Project's entry mp-14142, which PET-MAD relaxed first."], "structure_relaxed_by_PET_MAD": {"cell_angstrom": [[0.0, 8.764, 0.0], [-12.649, 4.382, 0.0], [0.0, 0.0, 29.979]], "elements": ["Zn", "Zn", "Zn", "Zn", "Zn", "O", "O", "O", "O", "O", "O", "O", "O", "O", "O", "O", "O", "O", "O", "O", "Ti", "Ti", "Ti", "Ti", "Ti", "Ti", "Ti", "Ti", "Ti", "Ti", "O", "O", "O", "O", "O", "O", "O", "O", "O", "O", "O", "O", "O", "O", "O", "Zn", "Zn", "Zn", "Zn", "Zn", "Zn", "Zn", "Zn", "Zn", "Zn", "O", "O", "O", "O", "O", "O", "O", "O", "O", "O", "O", "O", "O", "O", "O", "Ti", "Ti", "Ti", "Ti", "Ti", "Ti", "Ti", "Ti", "Ti", "Ti", "O", "O", "O", "O", "O", "O", "O", "O", "O", "O", "O", "O", "O", "O", "O", "Zn", "Zn", "Zn", "Zn", "Zn", "Sn", "Sn", "Sn", "Sn", "Sn", "Sn", "Sn", "Sn", "Sn", "Sn", "Sn", "Sn", "Sn", "Sn", "Sn", "Sn", "Sn", "Sn", "Sn", "Sn", "Sn", "Sn", "Sn", "Sn", "Sn", "Sn", "Sn", "Sn", "Sn", "Sn", "Sn", "Sn", "Sn", "Sn", "Sn", "Sn", "Sn", "Sn", "Sn", "Sn", "Sn", "Sn", "Sn", "Sn", "Sn", "Sn", "Sn", "Sn"], "positions_angstrom": [[-7.589, 4.385, 5.5], [-10.118, 8.767, 5.5], [-12.648, 4.385, 5.5], [-2.529, 4.385, 5.5], [-5.059, 8.767, 5.5], [-6.703, 6.012, 5.746], [-9.233, 10.393, 5.746], [-11.763, 6.012, 5.746], [-1.644, 6.012, 5.746], [-4.174, 1.63, 5.746], [-6.908, 8.719, 5.747], [-9.438, 4.337, 5.747], [-11.968, 8.719, 5.747], [-1.849, 8.719, 5.747], [-4.379, 4.337, 5.747], [-9.151, 7.189, 5.749], [-11.68, 11.571, 5.749], [-1.561, 2.807, 5.749], [-4.091, 7.189, 5.749], [-6.621, 2.807, 5.749], [-5.059, 5.846, 6.578], [-7.589, 10.228, 6.578], [-10.118, 5.846, 6.578], [-12.648, 10.228, 6.578], [-2.529, 1.464, 6.578], [-7.59, 7.306, 7.065], [-10.12, 11.687, 7.065], [-0.0, 2.924, 7.065], [-2.53, 7.306, 7.065], [-5.06, 2.924, 7.065], [-5.917, 7.166, 7.934], [-8.446, 11.547, 7.934], [-10.976, 7.166, 7.934], [-0.857, 7.166, 7.934], [-3.387, 2.784, 7.934], [-3.481, 5.926, 7.933], [-6.011, 10.308, 7.933], [-8.541, 5.926, 7.933], [-11.071, 10.308, 7.933], [-0.952, 1.545, 7.933], [-5.773, 4.441, 7.935], [-8.302, 8.822, 7.935], [-10.832, 4.441, 7.935], [-0.713, 4.441, 7.935], [-3.243, 8.822, 7.935], [-7.589, 4.382, 8.788], [-10.119, 8.764, 8.788], [0.0, 0.0, 8.788], [-2.53, 4.382, 8.788], [-5.06, 8.764, 8.788], [-5.075, 5.844, 9.491], [-7.586, 10.233, 9.495], [-10.115, 5.847, 9.491], [0.008, 5.834, 9.486], [-2.511, 1.461, 9.493], [-9.229, 7.4, 10.423], [-11.798, 11.808, 10.407], [-1.661, 3.072, 10.374], [-4.198, 7.456, 10.37], [-6.717, 3.086, 10.409], [-6.867, 5.782, 10.465], [-9.4, 10.163, 10.37], [-11.928, 5.78, 10.413], [-1.802, 5.802, 10.379], [-4.345, 10.181, 10.377], [-6.63, 8.673, 10.386], [-9.157, 4.32, 10.443], [-11.674, 8.654, 10.366], [-1.551, 8.66, 10.387], [-4.115, 4.31, 10.381], [-7.543, 7.34, 11.286], [-10.149, 11.64, 11.286], [-0.003, 2.946, 11.27], [-2.562, 7.308, 11.228], [-5.011, 2.914, 11.255], [-7.625, 4.314, 11.678], [-10.089, 8.737, 11.695], [-0.002, 8.805, 11.698], [-2.513, 4.4, 11.687], [-5.04, 8.792, 11.734], [-8.454, 8.595, 12.563], [-11.02, 4.211, 12.574], [-0.873, 4.254, 12.546], [-3.381, 8.654, 12.528], [-5.929, 4.211, 12.7], [-5.985, 7.421, 12.579], [-8.514, 2.989, 12.557], [-11.074, 7.422, 12.571], [-0.971, 7.436, 12.721], [-3.477, 3.046, 12.538], [-8.261, 5.821, 12.778], [-10.802, 10.25, 12.526], [-0.727, 1.496, 12.563], [-3.213, 5.908, 12.521], [-5.77, 10.276, 12.561], [-5.008, 5.9, 13.145], [-7.598, 10.179, 13.228], [-10.191, 5.833, 13.037], [0.056, 5.801, 13.172], [-2.534, 1.516, 13.23], [-1.532, 3.571, 15.734], [-7.89, 5.822, 14.999], [-3.72, 1.386, 15.722], [-12.0, 10.156, 15.836], [-9.887, 3.668, 15.762], [-5.832, 7.912, 15.918], [-3.722, 5.719, 15.742], [-10.086, 7.843, 15.809], [-5.76, 3.53, 14.836], [-1.611, 7.783, 14.846], [-12.265, 5.57, 15.77], [-7.893, 10.156, 15.888], [-2.493, 6.961, 18.604], [-8.856, 9.146, 18.63], [-4.631, 4.778, 18.522], [-0.447, 0.374, 18.539], [-10.938, 6.912, 18.568], [-6.679, 2.582, 18.449], [-0.646, 4.482, 18.557], [-7.024, 6.682, 18.565], [-2.793, 2.331, 18.448], [-11.213, 11.102, 18.611], [-9.074, 4.514, 18.53], [-4.86, 8.877, 18.698], [-1.353, 3.775, 21.546], [-7.678, 5.966, 21.546], [-3.462, 1.584, 21.546], [-11.894, 10.347, 21.546], [-9.786, 3.775, 21.546], [-5.57, 8.156, 21.546], [-3.989, 5.418, 21.546], [-10.313, 7.609, 21.546], [-6.097, 3.227, 21.546], [-1.88, 7.609, 21.546], [-12.421, 5.418, 21.546], [-8.205, 9.8, 21.546], [-2.407, 7.061, 24.479], [-8.732, 9.252, 24.479], [-4.516, 4.87, 24.479], [-0.299, 0.488, 24.479], [-10.84, 7.061, 24.479], [-6.624, 2.679, 24.479], [-0.826, 4.322, 24.479], [-7.151, 6.513, 24.479], [-2.935, 2.132, 24.479], [-11.367, 10.895, 24.479], [-9.259, 4.322, 24.479], [-5.043, 8.704, 24.479]]}, "structure_relaxed_by_DFT": {"cell_angstrom": [[0.0, 8.764, 0.0], [-12.649, 4.382, 0.0], [0.0, 0.0, 29.979]], "elements": ["Zn", "Zn", "Zn", "Zn", "Zn", "O", "O", "O", "O", "O", "O", "O", "O", "O", "O", "O", "O", "O", "O", "O", "Ti", "Ti", "Ti", "Ti", "Ti", "Ti", "Ti", "Ti", "Ti", "Ti", "O", "O", "O", "O", "O", "O", "O", "O", "O", "O", "O", "O", "O", "O", "O", "Zn", "Zn", "Zn", "Zn", "Zn", "Zn", "Zn", "Zn", "Zn", "Zn", "O", "O", "O", "O", "O", "O", "O", "O", "O", "O", "O", "O", "O", "O", "O", "Ti", "Ti", "Ti", "Ti", "Ti", "Ti", "Ti", "Ti", "Ti", "Ti", "O", "O", "O", "O", "O", "O", "O", "O", "O", "O", "O", "O", "O", "O", "O", "Zn", "Zn", "Zn", "Zn", "Zn", "Sn", "Sn", "Sn", "Sn", "Sn", "Sn", "Sn", "Sn", "Sn", "Sn", "Sn", "Sn", "Sn", "Sn", "Sn", "Sn", "Sn", "Sn", "Sn", "Sn", "Sn", "Sn", "Sn", "Sn", "Sn", "Sn", "Sn", "Sn", "Sn", "Sn", "Sn", "Sn", "Sn", "Sn", "Sn", "Sn", "Sn", "Sn", "Sn", "Sn", "Sn", "Sn", "Sn", "Sn", "Sn", "Sn", "Sn", "Sn"], "positions_angstrom": [[-7.589, 4.385, 5.5], [-10.118, 8.767, 5.5], [-12.648, 4.385, 5.5], [-2.529, 4.385, 5.5], [-5.059, 8.767, 5.5], [-6.703, 6.012, 5.746], [-9.233, 10.393, 5.746], [-11.763, 6.012, 5.746], [-1.644, 6.012, 5.746], [-4.174, 1.63, 5.746], [-6.908, 8.719, 5.747], [-9.438, 4.337, 5.747], [-11.968, 8.719, 5.747], [-1.849, 8.719, 5.747], [-4.379, 4.337, 5.747], [-9.151, 7.189, 5.749], [-11.68, 11.571, 5.749], [-1.561, 2.807, 5.749], [-4.091, 7.189, 5.749], [-6.621, 2.807, 5.749], [-5.059, 5.846, 6.578], [-7.589, 10.228, 6.578], [-10.118, 5.846, 6.578], [-12.648, 10.228, 6.578], [-2.529, 1.464, 6.578], [-7.59, 7.306, 7.065], [-10.12, 11.687, 7.065], [-0.0, 2.924, 7.065], [-2.53, 7.306, 7.065], [-5.06, 2.924, 7.065], [-5.917, 7.166, 7.934], [-8.446, 11.547, 7.934], [-10.976, 7.166, 7.934], [-0.857, 7.166, 7.934], [-3.387, 2.784, 7.934], [-3.481, 5.926, 7.933], [-6.011, 10.308, 7.933], [-8.541, 5.926, 7.933], [-11.071, 10.308, 7.933], [-0.952, 1.545, 7.933], [-5.773, 4.441, 7.935], [-8.302, 8.822, 7.935], [-10.832, 4.441, 7.935], [-0.713, 4.441, 7.935], [-3.243, 8.822, 7.935], [-7.589, 4.382, 8.788], [-10.119, 8.764, 8.788], [0.0, 0.0, 8.788], [-2.53, 4.382, 8.788], [-5.06, 8.764, 8.788], [-5.081, 5.844, 9.516], [-7.587, 10.228, 9.524], [-10.116, 5.842, 9.527], [0.011, 5.829, 9.511], [-2.511, 1.456, 9.52], [-9.228, 7.419, 10.393], [-11.796, 11.807, 10.399], [-1.661, 3.076, 10.355], [-4.199, 7.458, 10.349], [-6.722, 3.087, 10.385], [-6.884, 5.777, 10.429], [-9.409, 10.158, 10.359], [-11.943, 5.774, 10.377], [-1.804, 5.799, 10.364], [-4.355, 10.172, 10.354], [-6.629, 8.666, 10.379], [-9.155, 4.304, 10.411], [-11.675, 8.65, 10.361], [-1.546, 8.653, 10.366], [-4.11, 4.304, 10.358], [-7.561, 7.329, 11.287], [-10.132, 11.639, 11.29], [-0.003, 2.932, 11.27], [-2.561, 7.31, 11.222], [-5.024, 2.91, 11.24], [-7.629, 4.34, 11.67], [-10.1, 8.724, 11.697], [0.023, 8.796, 11.678], [-2.522, 4.396, 11.676], [-5.046, 8.781, 11.722], [-8.455, 8.596, 12.554], [-11.005, 4.226, 12.546], [-0.879, 4.237, 12.538], [-3.382, 8.644, 12.507], [-5.938, 4.212, 12.651], [-5.986, 7.407, 12.56], [-8.52, 2.994, 12.536], [-11.066, 7.388, 12.538], [-0.974, 7.443, 12.694], [-3.486, 3.042, 12.512], [-8.275, 5.843, 12.719], [-10.799, 10.244, 12.528], [-0.718, 1.492, 12.534], [-3.214, 5.907, 12.501], [-5.76, 10.277, 12.542], [-5.0, 5.897, 13.19], [-7.588, 10.186, 13.196], [-10.228, 5.824, 13.282], [0.04, 5.805, 13.136], [-2.524, 1.516, 13.214], [-1.526, 3.586, 15.591], [-7.852, 5.855, 14.942], [-3.78, 1.445, 15.61], [-11.969, 10.201, 15.79], [-9.9, 3.694, 15.638], [-5.802, 7.962, 15.867], [-3.672, 5.788, 15.688], [-10.063, 7.906, 15.694], [-5.756, 3.589, 14.832], [-1.568, 7.841, 14.828], [-12.212, 5.628, 15.722], [-7.871, 10.191, 15.86], [-2.524, 6.918, 18.522], [-8.911, 9.097, 18.516], [-4.713, 4.742, 18.338], [-0.5, 0.335, 18.463], [-10.969, 6.891, 18.414], [-6.725, 2.558, 18.379], [-0.655, 4.508, 18.419], [-7.015, 6.727, 18.513], [-2.784, 2.358, 18.272], [-11.203, 11.136, 18.53], [-9.051, 4.522, 18.398], [-4.822, 8.914, 18.605], [-1.36, 3.767, 21.397], [-7.685, 5.958, 21.397], [-3.468, 1.576, 21.397], [-11.901, 10.34, 21.397], [-9.793, 3.767, 21.397], [-5.577, 8.149, 21.397], [-3.996, 5.41, 21.397], [-10.32, 7.601, 21.397], [-6.104, 3.219, 21.397], [-1.887, 7.601, 21.397], [-12.428, 5.41, 21.397], [-8.212, 9.792, 21.397], [-2.414, 7.053, 24.33], [-8.739, 9.244, 24.33], [-4.523, 4.862, 24.33], [-0.306, 0.481, 24.33], [-10.847, 7.053, 24.33], [-6.631, 2.672, 24.33], [-0.833, 4.315, 24.33], [-7.158, 6.506, 24.33], [-2.942, 2.124, 24.33], [-11.374, 10.887, 24.33], [-9.266, 4.315, 24.33], [-5.05, 8.696, 24.33]]}, "notes_on_the_results": {"warnings": ["The ceramic's top, from which the height is taken, is at its highest Zn, and 0.50 Å above the bare face's. Of the atoms in its outer 1 Å, 5 of 5 Zn have risen by 0.35 to 0.50 Å and 3 of 15 O have risen by 0.10 to 0.17 Å. The rest have kept their heights within 0.1 Å."]}, "run_times": ["search of a film's placings with PET-MAD (148 atoms): 118 s on 16 vCPUs (AMD EPYC).", "r²SCAN+rVV10 relaxation of a slab, 5 runs (48 to 148 atoms): 43 to 486 s each on 16 vCPUs (AMD EPYC, Intel Xeon).", "r²SCAN+rVV10 levels of a slab (148 atoms): 141 s on 16 vCPUs (AMD EPYC)."]}